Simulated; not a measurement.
{"series": "A molecule breaks one of a surface atom's bonds (the etchant: HF; the proton's relay: none; the surface: α-cristobalite SiO₂(101) with 4.9 single silanols per nm²; the site: 1; the atom's end groups at first: F; the reacting element: Ti; the kind of bond: one to the solid; the earlier steps' gas: HF)", "what_changes": "the number of earlier steps on that atom", "about": "These values are gathered from the members' own records, and the series may have further members that aren't given here. A pair of members is compared in the methods that have both. The methods disagree on it if two put it in opposite orders, each by more than any stated margin, and it's otherwise too close to tell if one is within that margin. Signs are counted likewise. A percentage is null where the mean size is within the margin. Agreement between methods doesn't show that they're right.", "quantities": [{"quantity": "the barrier from the lowest earlier minimum on the surface to the saddle, in eV", "methods_and_checks": ["Plane-wave PAW DFT on slabs in VASP 6.6.1, with no zero-point terms. A learned potential proposed the structures, r²SCAN+rVV10 converged them, and any other method is a single point on those. Where 17 saddles from the same search were set against experiments, mostly for small molecules on silicon and metals, r²SCAN+rVV10's energy from the gas was off by 0.38 eV on average (70% of their mean size), and too low in 16. Against seven measured activation energies of eliminations from silanes, halodisilanes and germanes in the gas, r²SCAN+rVV10 with zero-point terms was off by 0.18 eV on average (8%), and missed our mark on the changes between like reactions (0.28 eV off, or about 100% of their mean size). On those molecules ωB97M-V (7%) and CCSD(T) (5%) met our marks. The highest step of one atom's removal didn't predict the measured activation energies of eight whole etches of Si and SiO₂, and missed our mark. Three of those, all by halogens or their atoms, had a stage for which no path to a stable product was found, and the other five were off by 0.8 eV on average (about 80%). These checks, and any counts of repeated searches, are from calculations in our DFT code, another code. The quickest 26 of 28 steps that were searched afresh in both codes had the same sort of outcome, though in one a search found only a part of the path. Their r²SCAN+rVV10 barriers and other energies differed by a mean 0.018 eV (under 2%), and by at most 0.05 eV but for two reaction energies (0.13 and 0.28 eV), whose searches probably found different products. The other 2 weren't compared. RPBE has no dispersion term, so can put a state that dispersion binds, as it does a large adsorbed molecule, far too high. The methods' agreement is therefore also counted without it. A value “on a cluster” is a hybrid's on the slab, corrected to the named method on a cluster that is cut from it, and so isn't independent of that hybrid's."], "members": [{"member": "0, (*O)₃TiF, bond to *O (a back bond)", "note": "It counts from an adsorbed form off the path, and 0.27 eV of it in r²SCAN+rVV10 is only the rise from there to the path's start. The bond may stay as a dative one, so this is an addition across it.", "r²SCAN+rVV10": 0.49, "CCSD(T) on a cluster": 0.65, "HSE06-D3(BJ)": 0.61, "rev-vdW-DF2": 0.52, "RPBE": 0.66, "ωB97M-V on a cluster": 0.62}, {"member": "1, (*O)₂TiF₂, bond to *O (a back bond)", "r²SCAN+rVV10": 0.51, "HSE06-D3(BJ)": 0.65, "rev-vdW-DF2": 0.58, "RPBE": 0.7, "ωB97M-V on a cluster": 0.64}, {"member": "2, (*O)TiF₃, bond to *O (a back bond)", "note": "Its own record lists a doubt. It counts from an adsorbed form off the path, and 0.81 eV of it in r²SCAN+rVV10 is only the rise from there to the path's start.", "r²SCAN+rVV10": 1.04, "HSE06-D3(BJ)": 1.16, "rev-vdW-DF2": 1.05, "RPBE": 1.13}], "agreement": {"margin": 0.03, "all methods but CCSD(T) on a cluster and RPBE and ωB97M-V on a cluster": {"on_each_member's_sign": {"agree": 3, "disagree": 0}, "on_each_pair's_order": {"agree": 2, "disagree": 0, "too_close_to_tell": 1}}, "all methods": {"on_each_member's_sign": {"agree": 3, "disagree": 0}, "on_each_pair's_order": {"agree": 2, "disagree": 0, "too_close_to_tell": 1}}, "HSE06-D3(BJ) against r²SCAN+rVV10": {"on_each_member's_sign": {"agree": 3, "disagree": 0}, "on_each_pair's_order": {"agree": 2, "disagree": 0, "too_close_to_tell": 1}, "mean_difference": 0.127, "mean_absolute_difference_as_percent_of_the_mean_size": 18.6, "mean_absolute_difference_in_changes_between_members_as_percent_of_their_mean_size": 3.6}, "rev-vdW-DF2 against r²SCAN+rVV10": {"on_each_member's_sign": {"agree": 3, "disagree": 0}, "on_each_pair's_order": {"agree": 2, "disagree": 0, "too_close_to_tell": 1}, "mean_difference": 0.0367, "mean_absolute_difference_as_percent_of_the_mean_size": 5.4, "mean_absolute_difference_in_changes_between_members_as_percent_of_their_mean_size": 10.9}, "RPBE against r²SCAN+rVV10": {"on_each_member's_sign": {"agree": 3, "disagree": 0}, "on_each_pair's_order": {"agree": 2, "disagree": 0, "too_close_to_tell": 1}, "mean_difference": 0.15, "mean_absolute_difference_as_percent_of_the_mean_size": 22.1, "mean_absolute_difference_in_changes_between_members_as_percent_of_their_mean_size": 18.2}, "ωB97M-V on a cluster against r²SCAN+rVV10": {"on_each_member's_sign": {"agree": 2, "disagree": 0}, "on_each_pair's_order": {"agree": 0, "disagree": 0, "too_close_to_tell": 1}, "mean_difference": 0.13, "mean_absolute_difference_as_percent_of_the_mean_size": 26.0, "mean_absolute_difference_in_changes_between_members_as_percent_of_their_mean_size": null}}}, {"quantity": "the largest rise on the whole way from the reactants to the products, any desorption included, in eV", "methods_and_checks": ["Plane-wave PAW DFT on slabs in VASP 6.6.1, with no zero-point terms. A learned potential proposed the structures, r²SCAN+rVV10 converged them, and any other method is a single point on those. Where 17 saddles from the same search were set against experiments, mostly for small molecules on silicon and metals, r²SCAN+rVV10's energy from the gas was off by 0.38 eV on average (70% of their mean size), and too low in 16. Against seven measured activation energies of eliminations from silanes, halodisilanes and germanes in the gas, r²SCAN+rVV10 with zero-point terms was off by 0.18 eV on average (8%), and missed our mark on the changes between like reactions (0.28 eV off, or about 100% of their mean size). On those molecules ωB97M-V (7%) and CCSD(T) (5%) met our marks. The highest step of one atom's removal didn't predict the measured activation energies of eight whole etches of Si and SiO₂, and missed our mark. Three of those, all by halogens or their atoms, had a stage for which no path to a stable product was found, and the other five were off by 0.8 eV on average (about 80%). These checks, and any counts of repeated searches, are from calculations in our DFT code, another code. The quickest 26 of 28 steps that were searched afresh in both codes had the same sort of outcome, though in one a search found only a part of the path. Their r²SCAN+rVV10 barriers and other energies differed by a mean 0.018 eV (under 2%), and by at most 0.05 eV but for two reaction energies (0.13 and 0.28 eV), whose searches probably found different products. The other 2 weren't compared. RPBE has no dispersion term, so can put a state that dispersion binds, as it does a large adsorbed molecule, far too high. The methods' agreement is therefore also counted without it. A value “on a cluster” is a hybrid's on the slab, corrected to the named method on a cluster that is cut from it, and so isn't independent of that hybrid's."], "members": [{"member": "0, (*O)₃TiF, bond to *O (a back bond)", "note": "It counts from an adsorbed form off the path, and 0.27 eV of it in r²SCAN+rVV10 is only the rise from there to the path's start. The bond may stay as a dative one, so this is an addition across it.", "r²SCAN+rVV10": 0.49, "CCSD(T) on a cluster": 0.65, "HSE06-D3(BJ)": 0.61, "rev-vdW-DF2": 0.52, "RPBE": 0.66, "ωB97M-V on a cluster": 0.62}, {"member": "1, (*O)₂TiF₂, bond to *O (a back bond)", "r²SCAN+rVV10": 0.51, "HSE06-D3(BJ)": 0.65, "rev-vdW-DF2": 0.58, "RPBE": 0.7, "ωB97M-V on a cluster": 0.64}, {"member": "2, (*O)TiF₃, bond to *O (a back bond)", "note": "Its own record lists a doubt. It counts from an adsorbed form off the path, and 0.81 eV of it in r²SCAN+rVV10 is only the rise from there to the path's start. In r²SCAN+rVV10 its surface after the step lies 0.24 eV above the lowest product found, so a better way to the gas may need up to that much less.", "r²SCAN+rVV10": 1.2, "HSE06-D3(BJ)": 1.16, "rev-vdW-DF2": 1.05, "RPBE": 1.13}], "agreement": {"margin": 0.03, "all methods but CCSD(T) on a cluster and RPBE and ωB97M-V on a cluster": {"on_each_member's_sign": {"agree": 3, "disagree": 0}, "on_each_pair's_order": {"agree": 2, "disagree": 0, "too_close_to_tell": 1}}, "all methods": {"on_each_member's_sign": {"agree": 3, "disagree": 0}, "on_each_pair's_order": {"agree": 2, "disagree": 0, "too_close_to_tell": 1}}, "HSE06-D3(BJ) against r²SCAN+rVV10": {"on_each_member's_sign": {"agree": 3, "disagree": 0}, "on_each_pair's_order": {"agree": 2, "disagree": 0, "too_close_to_tell": 1}, "mean_difference": 0.0733, "mean_absolute_difference_as_percent_of_the_mean_size": 13.6, "mean_absolute_difference_in_changes_between_members_as_percent_of_their_mean_size": 25.4}, "rev-vdW-DF2 against r²SCAN+rVV10": {"on_each_member's_sign": {"agree": 3, "disagree": 0}, "on_each_pair's_order": {"agree": 2, "disagree": 0, "too_close_to_tell": 1}, "mean_difference": -0.0167, "mean_absolute_difference_as_percent_of_the_mean_size": 11.4, "mean_absolute_difference_in_changes_between_members_as_percent_of_their_mean_size": 31.0}, "RPBE against r²SCAN+rVV10": {"on_each_member's_sign": {"agree": 3, "disagree": 0}, "on_each_pair's_order": {"agree": 2, "disagree": 0, "too_close_to_tell": 1}, "mean_difference": 0.0967, "mean_absolute_difference_as_percent_of_the_mean_size": 19.5, "mean_absolute_difference_in_changes_between_members_as_percent_of_their_mean_size": 36.6}, "ωB97M-V on a cluster against r²SCAN+rVV10": {"on_each_member's_sign": {"agree": 2, "disagree": 0}, "on_each_pair's_order": {"agree": 0, "disagree": 0, "too_close_to_tell": 1}, "mean_difference": 0.13, "mean_absolute_difference_as_percent_of_the_mean_size": 26.0, "mean_absolute_difference_in_changes_between_members_as_percent_of_their_mean_size": null}}}, {"quantity": "the saddle's energy from the gas, in eV", "methods_and_checks": ["Plane-wave PAW DFT on slabs in VASP 6.6.1, with no zero-point terms. A learned potential proposed the structures, r²SCAN+rVV10 converged them, and any other method is a single point on those. Where 17 saddles from the same search were set against experiments, mostly for small molecules on silicon and metals, r²SCAN+rVV10's energy from the gas was off by 0.38 eV on average (70% of their mean size), and too low in 16. Against seven measured activation energies of eliminations from silanes, halodisilanes and germanes in the gas, r²SCAN+rVV10 with zero-point terms was off by 0.18 eV on average (8%), and missed our mark on the changes between like reactions (0.28 eV off, or about 100% of their mean size). On those molecules ωB97M-V (7%) and CCSD(T) (5%) met our marks. The highest step of one atom's removal didn't predict the measured activation energies of eight whole etches of Si and SiO₂, and missed our mark. Three of those, all by halogens or their atoms, had a stage for which no path to a stable product was found, and the other five were off by 0.8 eV on average (about 80%). These checks, and any counts of repeated searches, are from calculations in our DFT code, another code. The quickest 26 of 28 steps that were searched afresh in both codes had the same sort of outcome, though in one a search found only a part of the path. Their r²SCAN+rVV10 barriers and other energies differed by a mean 0.018 eV (under 2%), and by at most 0.05 eV but for two reaction energies (0.13 and 0.28 eV), whose searches probably found different products. The other 2 weren't compared. RPBE has no dispersion term, so can put a state that dispersion binds, as it does a large adsorbed molecule, far too high. The methods' agreement is therefore also counted without it. A value “on a cluster” is a hybrid's on the slab, corrected to the named method on a cluster that is cut from it, and so isn't independent of that hybrid's."], "members": [{"member": "0, (*O)₃TiF, bond to *O (a back bond)", "note": "The bond may stay as a dative one, so this is an addition across it.", "r²SCAN+rVV10": -0.19, "CCSD(T) on a cluster": 0.04, "HSE06-D3(BJ)": 0.0, "rev-vdW-DF2": -0.09, "RPBE": 0.31, "ωB97M-V on a cluster": 0.01}, {"member": "1, (*O)₂TiF₂, bond to *O (a back bond)", "r²SCAN+rVV10": -0.21, "HSE06-D3(BJ)": -0.02, "rev-vdW-DF2": -0.09, "RPBE": 0.31, "ωB97M-V on a cluster": -0.03}, {"member": "2, (*O)TiF₃, bond to *O (a back bond)", "note": "Its own record lists a doubt.", "r²SCAN+rVV10": 0.3, "HSE06-D3(BJ)": 0.51, "rev-vdW-DF2": 0.38, "RPBE": 0.82, "ωB97M-V on a cluster": 0.52}], "agreement": {"margin": 0.03, "all methods but CCSD(T) on a cluster and RPBE and ωB97M-V on a cluster": {"on_each_member's_sign": {"agree": 1, "disagree": 0, "too_close_to_tell": 2}, "on_each_pair's_order": {"agree": 2, "disagree": 0, "too_close_to_tell": 1}}, "all methods": {"on_each_member's_sign": {"agree": 1, "disagree": 2}, "on_each_pair's_order": {"agree": 2, "disagree": 0, "too_close_to_tell": 1}}, "HSE06-D3(BJ) against r²SCAN+rVV10": {"on_each_member's_sign": {"agree": 1, "disagree": 0, "too_close_to_tell": 2}, "on_each_pair's_order": {"agree": 2, "disagree": 0, "too_close_to_tell": 1}, "mean_difference": 0.197, "mean_absolute_difference_as_percent_of_the_mean_size": 84.3, "mean_absolute_difference_in_changes_between_members_as_percent_of_their_mean_size": 3.9}, "rev-vdW-DF2 against r²SCAN+rVV10": {"on_each_member's_sign": {"agree": 3, "disagree": 0}, "on_each_pair's_order": {"agree": 2, "disagree": 0, "too_close_to_tell": 1}, "mean_difference": 0.1, "mean_absolute_difference_as_percent_of_the_mean_size": 42.9, "mean_absolute_difference_in_changes_between_members_as_percent_of_their_mean_size": 7.8}, "RPBE against r²SCAN+rVV10": {"on_each_member's_sign": {"agree": 1, "disagree": 2}, "on_each_pair's_order": {"agree": 2, "disagree": 0, "too_close_to_tell": 1}, "mean_difference": 0.513, "mean_absolute_difference_as_percent_of_the_mean_size": 220.0, "mean_absolute_difference_in_changes_between_members_as_percent_of_their_mean_size": 3.9}, "ωB97M-V on a cluster against r²SCAN+rVV10": {"on_each_member's_sign": {"agree": 1, "disagree": 0, "too_close_to_tell": 2}, "on_each_pair's_order": {"agree": 2, "disagree": 0, "too_close_to_tell": 1}, "mean_difference": 0.2, "mean_absolute_difference_as_percent_of_the_mean_size": 85.7, "mean_absolute_difference_in_changes_between_members_as_percent_of_their_mean_size": 7.8}}}, {"quantity": "the adsorption energy, in eV", "methods_and_checks": ["Plane-wave PAW DFT on slabs in VASP 6.6.1, with no zero-point terms. A learned potential proposed the structures, r²SCAN+rVV10 converged them, and any other method is a single point on those. Where 17 saddles from the same search were set against experiments, mostly for small molecules on silicon and metals, r²SCAN+rVV10's energy from the gas was off by 0.38 eV on average (70% of their mean size), and too low in 16. Against seven measured activation energies of eliminations from silanes, halodisilanes and germanes in the gas, r²SCAN+rVV10 with zero-point terms was off by 0.18 eV on average (8%), and missed our mark on the changes between like reactions (0.28 eV off, or about 100% of their mean size). On those molecules ωB97M-V (7%) and CCSD(T) (5%) met our marks. The highest step of one atom's removal didn't predict the measured activation energies of eight whole etches of Si and SiO₂, and missed our mark. Three of those, all by halogens or their atoms, had a stage for which no path to a stable product was found, and the other five were off by 0.8 eV on average (about 80%). These checks, and any counts of repeated searches, are from calculations in our DFT code, another code. The quickest 26 of 28 steps that were searched afresh in both codes had the same sort of outcome, though in one a search found only a part of the path. Their r²SCAN+rVV10 barriers and other energies differed by a mean 0.018 eV (under 2%), and by at most 0.05 eV but for two reaction energies (0.13 and 0.28 eV), whose searches probably found different products. The other 2 weren't compared. RPBE has no dispersion term, so can put a state that dispersion binds, as it does a large adsorbed molecule, far too high. The methods' agreement is therefore also counted without it. A value “on a cluster” is a hybrid's on the slab, corrected to the named method on a cluster that is cut from it, and so isn't independent of that hybrid's."], "members": [{"member": "0, (*O)₃TiF, bond to *O (a back bond)", "note": "The bond may stay as a dative one, so this is an addition across it.", "r²SCAN+rVV10": -0.68, "CCSD(T) on a cluster": -0.61, "HSE06-D3(BJ)": -0.61, "rev-vdW-DF2": -0.62, "RPBE": -0.34, "ωB97M-V on a cluster": -0.61}, {"member": "1, (*O)₂TiF₂, bond to *O (a back bond)", "r²SCAN+rVV10": -0.72, "HSE06-D3(BJ)": -0.67, "rev-vdW-DF2": -0.66, "RPBE": -0.39, "ωB97M-V on a cluster": -0.67}, {"member": "2, (*O)TiF₃, bond to *O (a back bond)", "note": "Its own record lists a doubt.", "r²SCAN+rVV10": -0.74, "HSE06-D3(BJ)": -0.65, "rev-vdW-DF2": -0.67, "RPBE": -0.32}], "agreement": {"margin": 0.03, "all methods but CCSD(T) on a cluster and RPBE and ωB97M-V on a cluster": {"on_each_member's_sign": {"agree": 3, "disagree": 0}, "on_each_pair's_order": {"agree": 2, "disagree": 0, "too_close_to_tell": 1}}, "all methods": {"on_each_member's_sign": {"agree": 3, "disagree": 0}, "on_each_pair's_order": {"agree": 1, "disagree": 0, "too_close_to_tell": 2}}, "HSE06-D3(BJ) against r²SCAN+rVV10": {"on_each_member's_sign": {"agree": 3, "disagree": 0}, "on_each_pair's_order": {"agree": 2, "disagree": 0, "too_close_to_tell": 1}, "mean_difference": 0.07, "mean_absolute_difference_as_percent_of_the_mean_size": 9.8, "mean_absolute_difference_in_changes_between_members_as_percent_of_their_mean_size": 66.7}, "rev-vdW-DF2 against r²SCAN+rVV10": {"on_each_member's_sign": {"agree": 3, "disagree": 0}, "on_each_pair's_order": {"agree": 2, "disagree": 0, "too_close_to_tell": 1}, "mean_difference": 0.0633, "mean_absolute_difference_as_percent_of_the_mean_size": 8.9, "mean_absolute_difference_in_changes_between_members_as_percent_of_their_mean_size": 16.7}, "RPBE against r²SCAN+rVV10": {"on_each_member's_sign": {"agree": 3, "disagree": 0}, "on_each_pair's_order": {"agree": 1, "disagree": 0, "too_close_to_tell": 2}, "mean_difference": 0.363, "mean_absolute_difference_as_percent_of_the_mean_size": 50.9, "mean_absolute_difference_in_changes_between_members_as_percent_of_their_mean_size": 150.0}, "ωB97M-V on a cluster against r²SCAN+rVV10": {"on_each_member's_sign": {"agree": 2, "disagree": 0}, "on_each_pair's_order": {"agree": 1, "disagree": 0}, "mean_difference": 0.06, "mean_absolute_difference_as_percent_of_the_mean_size": 8.6, "mean_absolute_difference_in_changes_between_members_as_percent_of_their_mean_size": 50.0}}}, {"quantity": "the reaction energy, in eV", "methods_and_checks": ["Plane-wave PAW DFT on slabs in VASP 6.6.1, with no zero-point terms. A learned potential proposed the structures, r²SCAN+rVV10 converged them, and any other method is a single point on those. Where 17 saddles from the same search were set against experiments, mostly for small molecules on silicon and metals, r²SCAN+rVV10's energy from the gas was off by 0.38 eV on average (70% of their mean size), and too low in 16. Against seven measured activation energies of eliminations from silanes, halodisilanes and germanes in the gas, r²SCAN+rVV10 with zero-point terms was off by 0.18 eV on average (8%), and missed our mark on the changes between like reactions (0.28 eV off, or about 100% of their mean size). On those molecules ωB97M-V (7%) and CCSD(T) (5%) met our marks. The highest step of one atom's removal didn't predict the measured activation energies of eight whole etches of Si and SiO₂, and missed our mark. Three of those, all by halogens or their atoms, had a stage for which no path to a stable product was found, and the other five were off by 0.8 eV on average (about 80%). These checks, and any counts of repeated searches, are from calculations in our DFT code, another code. The quickest 26 of 28 steps that were searched afresh in both codes had the same sort of outcome, though in one a search found only a part of the path. Their r²SCAN+rVV10 barriers and other energies differed by a mean 0.018 eV (under 2%), and by at most 0.05 eV but for two reaction energies (0.13 and 0.28 eV), whose searches probably found different products. The other 2 weren't compared. RPBE has no dispersion term, so can put a state that dispersion binds, as it does a large adsorbed molecule, far too high. The methods' agreement is therefore also counted without it. A value “on a cluster” is a hybrid's on the slab, corrected to the named method on a cluster that is cut from it, and so isn't independent of that hybrid's."], "members": [{"member": "0, (*O)₃TiF, bond to *O (a back bond)", "note": "The bond may stay as a dative one, so this is an addition across it. It's to the lowest product found, which is at another bond or site than the path. The path's own is -0.62 eV in r²SCAN+rVV10.", "r²SCAN+rVV10": -1.0, "HSE06-D3(BJ)": -0.82, "rev-vdW-DF2": -0.86, "RPBE": -0.5}, {"member": "1, (*O)₂TiF₂, bond to *O (a back bond)", "note": "It's to the lowest product found. The path's own is -0.49 eV in r²SCAN+rVV10. The lowest product also has Ti81–O98 and Ti81–O105 formed, and O57–Ti81 parted, which its energy includes.", "r²SCAN+rVV10": -0.59, "HSE06-D3(BJ)": -0.38, "rev-vdW-DF2": -0.48, "RPBE": -0.23}, {"member": "2, (*O)TiF₃, bond to *O (a back bond)", "note": "Its own record lists a doubt. It's to the lowest product found. The path's own is +0.46 eV in r²SCAN+rVV10. ", "r²SCAN+rVV10": 0.22, "HSE06-D3(BJ)": 0.22, "rev-vdW-DF2": 0.04, "RPBE": -0.6}], "agreement": {"margin": 0.03, "all methods but RPBE": {"on_each_member's_sign": {"agree": 3, "disagree": 0}, "on_each_pair's_order": {"agree": 3, "disagree": 0}}, "all methods": {"on_each_member's_sign": {"agree": 2, "disagree": 1}, "on_each_pair's_order": {"agree": 1, "disagree": 2}}, "HSE06-D3(BJ) against r²SCAN+rVV10": {"on_each_member's_sign": {"agree": 3, "disagree": 0}, "on_each_pair's_order": {"agree": 3, "disagree": 0}, "mean_difference": 0.13, "mean_absolute_difference_as_percent_of_the_mean_size": 21.5, "mean_absolute_difference_in_changes_between_members_as_percent_of_their_mean_size": 17.2}, "rev-vdW-DF2 against r²SCAN+rVV10": {"on_each_member's_sign": {"agree": 3, "disagree": 0}, "on_each_pair's_order": {"agree": 3, "disagree": 0}, "mean_difference": 0.0233, "mean_absolute_difference_as_percent_of_the_mean_size": 23.8, "mean_absolute_difference_in_changes_between_members_as_percent_of_their_mean_size": 26.2}, "RPBE against r²SCAN+rVV10": {"on_each_member's_sign": {"agree": 2, "disagree": 1}, "on_each_pair's_order": {"agree": 1, "disagree": 2}, "mean_difference": 0.0133, "mean_absolute_difference_as_percent_of_the_mean_size": 92.8, "mean_absolute_difference_in_changes_between_members_as_percent_of_their_mean_size": 108.2}}}]}